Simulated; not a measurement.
{"series": "On bare hexagonal La₂O₃(0001), one La atom takes one HCOO after another", "what_changes": "their number", "about": "These values are gathered from the members' own records, and the series may have further members that aren't given here. A pair of members is compared in the methods that have both. The methods disagree on it if two put it in opposite orders, each by more than any stated margin, and it's otherwise too close to tell if one is within that margin. Signs are counted likewise. A percentage is null where the mean size is within the margin. Agreement between methods doesn't show that they're right.", "quantities": [{"quantity": "the energy to take up the last ligand from its acid, in eV", "methods_and_checks": ["A model of a step in thermal atomic layer etching. Materials and reagents are varied systematically, so this pair needn't be a known or workable etch. Each value is the energy of its equation's right side less the left, so a large positive one is a very unfavourable step. What isn't in square brackets is a gas. Each gas is the one written molecule, though some would condense or form dimers, as those of Al and Ga do strongly. Plane-wave PAW DFT, with no zero-point terms. Learned potentials proposed the structures, r²SCAN+rVV10 converged them, and any other method is a single point on those. RPBE has no dispersion term, so can put a state that dispersion binds, as it does a large adsorbed molecule, far too high. This sort missed our check against whether acetylacetone etches oxide powders continuously, a little or not at all, which tests only an order. Over 9 cases, the energy of an atom's whole removal from one flat face in r²SCAN+rVV10 put 7 of 20 like pairs (35%) in the measured order, where the mark was 75% and chance gives 50%. So these energies alone don't tell which oxides an acid etches. No other acid was tested. Split afterwards, 4 of 6 pairs of one valence were right, but only 3 of the other 14. The likely reason is that these energies lack the entropy of the gas that is used up, and so favour a metal that takes more ligands. With two or more ligands on the atom, one search alone can miss a far lower form. "], "members": [{"member": "1", "note": "[surface] + HCOOH → [La with 1 HCOO, 1 H].", "r²SCAN+rVV10": -1.96, "HSE06-D3(BJ)": -2.02, "rev-vdW-DF2": -1.69, "RPBE": -1.04, "ωB97M-V": -1.97}, {"member": "2", "note": "[La with 1 HCOO, 1 H] + HCOOH → [La with 2 HCOO, 2 H].", "r²SCAN+rVV10": -2.22, "HSE06-D3(BJ)": -2.19, "rev-vdW-DF2": -1.93, "RPBE": -1.12, "ωB97M-V": -2.31}, {"member": "3", "note": "[La with 2 HCOO, 2 H] + HCOOH → [La with 3 HCOO, 3 H].", "r²SCAN+rVV10": -2.24, "HSE06-D3(BJ)": -2.18, "rev-vdW-DF2": -1.92, "RPBE": -1.14, "ωB97M-V": -2.31}], "agreement": {"margin": 0.03, "all methods but RPBE": {"on_each_member's_sign": {"agree": 3, "disagree": 0}, "on_each_pair's_order": {"agree": 2, "disagree": 0, "too_close_to_tell": 1}}, "all methods": {"on_each_member's_sign": {"agree": 3, "disagree": 0}, "on_each_pair's_order": {"agree": 2, "disagree": 0, "too_close_to_tell": 1}}, "HSE06-D3(BJ) against r²SCAN+rVV10": {"on_each_member's_sign": {"agree": 3, "disagree": 0}, "on_each_pair's_order": {"agree": 2, "disagree": 0, "too_close_to_tell": 1}, "mean_difference": 0.01, "mean_absolute_difference_as_percent_of_the_mean_size": 2.3, "mean_absolute_difference_in_changes_between_members_as_percent_of_their_mean_size": 42.9}, "rev-vdW-DF2 against r²SCAN+rVV10": {"on_each_member's_sign": {"agree": 3, "disagree": 0}, "on_each_pair's_order": {"agree": 2, "disagree": 0, "too_close_to_tell": 1}, "mean_difference": 0.293, "mean_absolute_difference_as_percent_of_the_mean_size": 13.7, "mean_absolute_difference_in_changes_between_members_as_percent_of_their_mean_size": 17.9}, "ωB97M-V against r²SCAN+rVV10": {"on_each_member's_sign": {"agree": 3, "disagree": 0}, "on_each_pair's_order": {"agree": 2, "disagree": 0, "too_close_to_tell": 1}, "mean_difference": -0.0567, "mean_absolute_difference_as_percent_of_the_mean_size": 2.6, "mean_absolute_difference_in_changes_between_members_as_percent_of_their_mean_size": 28.6}, "RPBE against r²SCAN+rVV10": {"on_each_member's_sign": {"agree": 3, "disagree": 0}, "on_each_pair's_order": {"agree": 2, "disagree": 0, "too_close_to_tell": 1}, "mean_difference": 1.04, "mean_absolute_difference_as_percent_of_the_mean_size": 48.6, "mean_absolute_difference_in_changes_between_members_as_percent_of_their_mean_size": 64.3}}}]}